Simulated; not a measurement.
{"formula": "BaGa2Te2Se2", "space_group": "Cccm", "property": "band gap under pressure", "method": {"name": "r²SCAN+rVV10, from cells of slightly less and more volume with the shape and atoms relaxed, at 0 K", "program": "dft", "known_error": "In our tests of r²SCAN on nine mostly stiff crystals without moments, the gap's dE/d ln V was on average 1.0 eV from the measured one and its dE/dP 7 meV per GPa, though a soft crystal's error per GPa can be many times that."}, "notes": ["The slopes leave out spin–orbit coupling, which can change them.", "The remaining notes are on the crystal's structure and ground state.", "The gap in r²SCAN+rVV10 is typically 20 to 30% too narrow, by our tests.", "With spin–orbit coupling a gap in r²SCAN+rVV10 is usually too narrow, so it needn't be nearer the real one than the gap without."], "caution": "Some of these results are doubtful; see the notes after them.", "values": {"gap_slope_with_pressure_meV_per_GPa": -46.9, "gap_slope_with_log_volume_eV": 1.32, "least_direct_gap_slope_with_log_volume_eV": 0.92, "hydrostatic_bulk_modulus_GPa": 28.1}, "structure": {"cell": {"a": 6.545, "b": 11.786, "c": 11.665}, "sites": [["Ba", "4a", 0, 0, 0.25], ["Ga", "8l", 0.0122, 0.2593, 0], ["Te", "8k", 0.25, 0.25, 0.3297], ["Se", "8l", 0.2338, 0.0916, 0]], "relaxed_in": "r²SCAN+rVV10", "starting_structure": "a calculated one, made by putting other elements into a structure from the Materials Project or the Crystallography Open Database and relaxing it with the learned potential PET-OMat"}, "ground_state": {"method": "r²SCAN+rVV10", "program": "dft", "energy_above_hull_meV_per_atom": 19, "band_gap_eV": 1.32, "band_gap_with_spin_orbit_eV": 1.2, "magnetic_order": "none"}, "notes_on_the_results": {"notes": ["With 2% less and more volume (steps of 0.02 in ln V), and the shape and atoms relaxed, the pressure changes by +0.59 and −0.54 GPa, which is a bulk modulus of 28.1 GPa. Each 1% of volume changes a by 0.20%, b by 0.39% and c by 0.41%.", "The r²SCAN+rVV10 gap changes by −26 meV when squeezed and by +27 meV when stretched, so dE/d ln V is 1.32 eV and dE/dP is −46.9 meV per GPa.", "The least direct gap changes by −18 meV when squeezed and by +19 meV when stretched, so its dE/d ln V is 0.92 eV and its dE/dP is −32.9 meV per GPa.", "A slope of under 1 eV in the volume is within the method's error, so even its sign is unsure."]}, "run_times": {"this_property": ["r²SCAN+rVV10 relaxation in a fixed cell, 6 runs (14 atoms, 108 k-points): from 11 s (1 step) to 25 s (5 steps) on 16 vCPUs (AMD EPYC), summing to 1.9 min.", "r²SCAN+rVV10 single point with band energies, 3 runs (14 atoms, 24 k-points, bands at 25 k-points): 9 to 13 s each on 16 vCPUs (AMD EPYC), summing to 32 s.", "Together these used 39 vCPU-minutes."]}}